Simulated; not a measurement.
{"formula": "BaSrRh2N2", "space_group": "P-4m2", "property": "orbital make-up of the electronic states", "method": {"name": "r²SCAN, with Löwdin's projections of the states", "program": "our DFT code", "known_error": "In our tests on 61 crystals, our DFT code and VASP agreed within 0.05 eV on a centre and 1 point on a share nine times in ten, but another choice of orbitals often changes a share by 10 to 60% of itself, and typically moves a centre by 0.1 eV, or by 0.3 for an early metal's d and 0.7 for a metal's p."}, "notes": ["Our DFT code projects the states on free atoms' orbitals, made orthogonal by Löwdin's method, and our own script averages over energy, so counts and shares are approximate.", "A shell's centre is the mean energy of the middle 80% of its filled states, over all its element's atoms, and its marks are the means around their 10% and 90% points. Its count includes its share of the bonds, so a formally empty shell has one too.", "What a shell has below the lowest energy that is counted, as in the 2s bands of N, O and F, is left out, so its count can be short.", "Energies are from the Fermi level, and states are counted down to −12 eV, or −17 for Ba 5p. A shell may have gaps between its marks, so its centre is a mean and needn't be a level. Weight in a distant band can pull a mark far out, and the centre too.", "Densities of states are of both spins, and are converged to about 5%, except beside narrow peaks and in dips. Those at the Fermi level are averaged over about 0.1 eV, so beside a steep edge they take in its tail.", "The rest of the states lies in shells that aren't named, such as most elements' outer s, or in no orbital, as between the atoms. Most metals' empty p shells aren't projected on, so their neighbours' counts and shares take in part of that weight.", "The empty d shells of Ba and Sr are projected on for the shares, and not for the counts.", "The d shells of Ba and Sr are wide enough to take in part of the neighbours' states, so their weight at the Fermi level can be too high.", "These states are calculated without spin–orbit coupling, which would split Ba 5p."], "structure": {"cell": {"a": 3.781, "c": 8.177}, "sites": [["Ba", "1a", 0, 0, 0], ["Sr", "1d", 0, 0, 0.5], ["Rh", "2f", 0.5, 0.5, 0.2664], ["N", "2g", 0, 0.5, 0.2654]], "relaxed_in": "r²SCAN", "starting_structure": "a calculated one from the Open Quantum Materials Database"}, "values": {"filled_shells": {"Ba 5p": {"electrons_per_atom": 6.0, "centre_eV": -12.92, "lower_mark_eV": -13.8, "upper_mark_eV": -12.2}, "Rh 4d": {"electrons_per_atom": 8.0, "centre_eV": -2.24, "lower_mark_eV": -5.0, "upper_mark_eV": -0.8}, "N 2p": {"electrons_per_atom": 4.2, "centre_eV": -3.92, "lower_mark_eV": -6.1, "upper_mark_eV": -1.3}}, "states_at_the_fermi_level_per_eV_per_atom": 0.36, "mean_states_per_eV_per_atom_in_ranges_from_the_fermi_level": {"−1.5 to 0 eV": 0.7, "−0.3 to 0 eV": 0.43, "0 to 0.3 eV": 0.33, "0 to 1.5 eV": 0.33}, "shares_at_the_fermi_level_percent": {"Rh 4d": 51, "N 2p": 26, "Ba 5d": 8, "Sr 4d": 8, "the rest": 7}, "states_at_the_fermi_level_per_eV_per_atom_of_its_element": {"Ba 5d": 0.18, "Sr 4d": 0.16, "Rh 4d": 0.55, "N 2p": 0.28}}, "ground_state": {"method": "r²SCAN", "program": "our DFT code", "energy_above_hull_meV_per_atom": 15, "magnetic_order": "none"}, "notes_on_the_results": {"notes": ["Within 1.5 eV of the Fermi level the density of states, per eV and atom and averaged over about 0.1 eV, is highest (1.45) at the lower end of that range. Within 1.5 eV of the Fermi level it is lowest (0.30) at +0.80 eV."]}, "run_times": {"this_property": ["Our DFT code, r²SCAN single point with density of states, 2 runs (6 atoms, 405 k-points, 2,312-point k-mesh for the density of states): 45 to 56 s each on 4 vCPUs (AMD EPYC).", "Of these, the runs added for the analysis of the shells (methods run: r²SCAN) used 3.0 vCPU-minutes.", "Of these, the runs added for the analysis of the Fermi level (methods run: r²SCAN) used 3.7 vCPU-minutes.", "A calculation may also rest on runs that weren't added for it."]}}